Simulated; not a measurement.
{"formula": "C11H12O3", "space_group": "C2", "property": "refractive index and optical absorption", "method": {"name": "r²SCAN+rVV10 by independent particles, moved to HSE06's gap, without excitons, local fields, phonons or spin–orbit coupling", "program": "dft", "known_error": "In our tests on three crystals of molecules or rare-gas atoms the refractive index was 6 to 9% too high, partly because their relaxed cells are denser than the measured ones."}, "notes": ["Local fields, which are strong in a molecule or a molecular ion, would lower the index most along its bonds, and can halve the birefringence, though they hardly changed a carbonate's.", "The onsets rest on HSE06's gap, which is too narrow in such crystals, and leave out excitons, which lower a real edge and so take back much of that error, or reverse it. In our two tests, that gap lay 0.3 and 0.4 eV above the measured edge of absorption.", "Coordinates of k are in the reciprocal axes of the conventional cell.", "The remaining notes are on the crystal's structure and ground state.", "In a crystal of molecules, the gap in r²SCAN+rVV10 was typically 35 to 45% narrower than by G₀W₀ in our tests."], "values": {"refractive_index_at_long_wavelengths": 1.8, "electronic_permittivity": 3.23, "refractive_index_at_589_nm": 1.86, "refractive_index_at_589_nm_by_polarisation": {"along b": 1.6, "at 13° from c": 1.86, "at 22° from a": 2.07}, "birefringence_at_long_wavelengths": 0.407, "birefringence_at_589_nm": 0.475, "abbe_number": 18, "onset_of_direct_absorption_at_1_per_μm_eV": 4.0, "onset_above_band_gap_eV": 0.34, "onset_of_direct_absorption_at_10_per_μm_eV": 4.37, "direct_absorption_at_589_nm_per_μm": 0, "efficiency_of_an_ideal_solar_cell_0.5_μm_thick_by_direct_absorption_percent": 0.0}, "structure": {"cell": {"a": 31.974, "b": 3.731, "c": 7.378, "beta": 98.33}, "sites": [["C", "4c", 0.0378, -0.0006, 0.3429], ["C", "4c", 0.0575, 0.5, 0.8642], ["C", "4c", 0.0868, 0.2506, 0.1642], ["C", "4c", 0.0944, 0.4154, -0.0017], ["C", "4c", 0.1201, 0.1832, 0.3038], ["C", "4c", 0.1362, 0.4964, 0.9739], ["C", "4c", 0.1448, 0.6828, 0.8026], ["C", "4c", 0.1615, 0.2584, 0.2807], ["C", "4c", 0.1698, 0.4109, 0.1135], ["C", "4c", 0.1957, 0.1586, 0.4323], ["C", "4c", 0.2133, 0.4599, 0.0769], ["H", "4c", 0.0044, 0.9309, 0.3196], ["H", "4c", 0.0269, 0.4791, 0.9164], ["H", "4c", 0.0443, 0.1882, 0.4565], ["H", "4c", 0.0566, 0.7582, 0.3739], ["H", "4c", 0.1141, 0.0574, 0.4296], ["H", "4c", 0.1197, 0.8734, 0.7571], ["H", "4c", 0.1447, 0.4916, 0.6899], ["H", "4c", 0.175, 0.8222, 0.822], ["H", "4c", 0.1827, 0.0099, 0.5381], ["H", "4c", 0.2121, 0.3944, 0.4947], ["H", "4c", 0.217, 0.4892, 0.9318], ["H", "4c", 0.2199, -0.0039, 0.3818], ["O", "4c", 0.0467, 0.1589, 0.1754], ["O", "4c", 0.058, 0.5904, 0.7049], ["O", "4c", 0.2449, 0.4605, 0.1925]], "relaxed_in": "r²SCAN+rVV10", "starting_structure": "a measured one from the Crystallography Open Database"}, "ground_state": {"method": "r²SCAN+rVV10", "program": "dft", "energy_above_hull_meV_per_atom": 213, "magnetic_order": "none"}, "notes_on_the_results": {"notes": ["Every transition is moved up by 1.16 eV, which makes the least direct gap 3.99 eV, as in HSE06. The band gap in HSE06 is 3.66 eV, and without phonons nothing is absorbed between the two.", "The transition across r²SCAN+rVV10's least direct gap, at a point near k = (0.05, 0.28, 0.49), is forbidden or nearly so: its Kane energy 2|p|²/m is under 0.01 eV. The first transition at that point whose mean Kane energy is 1 eV or more lies 0.82 eV higher.", "The polarisations' onsets lie close together: their spread, from where one reaches 1 per μm to where all do, is 0.04 eV.", "Up to 11 eV, the mean ε₂, smoothed by 0.1 eV, has peaks of 8.7 at 5.0 eV, 1.1 at 6.5 eV, 2.1 at 7.2 eV and 1.5 at 8.4 eV.", "The remaining notes are on the crystal's structure and ground state.", "Its volume ends 9% smaller than in the measured structure from which it began. The calculation leaves out thermal and zero-point expansion."]}, "run_times": {"this_property": ["HSE06 single point with band energies (52 atoms, 36 k-points, bands at 4 k-points): 1.8 min on 16 vCPUs (Intel Xeon).", "r²SCAN+rVV10 single point with independent-particle optics (52 atoms, 60 k-points, 30-point k-mesh for the optics, 188 bands, k·p interpolation between the k-points): 45 s on 16 vCPUs (Intel Xeon).", "r²SCAN+rVV10 single point with independent-particle optics (52 atoms, 60 k-points, 1 k-point for the optics, 70 empty bands): 19 s on 16 vCPUs (AMD EPYC).", "Together these used 46 vCPU-minutes."]}}